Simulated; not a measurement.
{"formula": "Tl3Sr2PaO6", "space_group": "C2/m", "property": "electric field gradients and quadrupole couplings", "method": {"name": "r²SCAN", "program": "dft", "known_error": "In our tests on 74 crystals, 83 quadrupole couplings of various elements lay typically 10% from the measured ones, and within 25% four times in five, though small ones can be far off."}, "notes": ["The gradients are for atoms at rest. Vzz is the tensor's principal value of largest size. A coupling is the size of eQVzz/h, for the isotope's tabulated quadrupole moment Q (Stone, IAEA, INDC(NDS)-0833, 2021). A site's number counts its element's sites in the structure's order. The gradients are calculated with harder PAW data than usual, which can change the gradients at elements other than Pa by about a tenth.", "Spin–orbit coupling is left out, which can move the gradients at and beside Tl and Pa. In our tests it moved some heavy elements' by next to nothing, and Bi's in Bi₂Se₃ by over half.", "The remaining notes are on the crystal's structure and ground state.", "Few compounds of Pa have been made, so a missing competing phase is likelier than usual.", "Where empty 5f levels set the gap, that in r²SCAN can be far narrower than a hybrid functional's, and we haven't tested it against measurement.", "With spin–orbit coupling a gap in r²SCAN is usually too narrow, so it needn't be nearer the real one than the gap without."], "caution": "Some of these results are doubtful; see the notes after them.", "values": {"sites": {"Tl1": {"Vzz_1e21_V_per_m2": -9.41, "asymmetry": 0.58}, "Tl2": {"Vzz_1e21_V_per_m2": -6.33, "asymmetry": 0.76}, "Sr": {"Vzz_1e21_V_per_m2": 7.37, "asymmetry": 0.42, "isotope": "87Sr", "quadrupole_coupling_size_MHz": 54.4, "highest_NQR_line_MHz": 8.93}, "Pa": {"Vzz_1e21_V_per_m2": 28.9, "asymmetry": 0.47, "Vzz_axis": "at 63° to its shortest bond (to O)"}, "O1": {"Vzz_1e21_V_per_m2": 1.41, "asymmetry": 0.6, "isotope": "17O", "quadrupole_coupling_size_MHz": 0.87, "highest_NQR_line_MHz": 0.246}, "O2": {"Vzz_1e21_V_per_m2": -1.21, "asymmetry": 0.97, "isotope": "17O", "quadrupole_coupling_size_MHz": 0.748, "highest_NQR_line_MHz": 0.199}}}, "structure": {"cell": {"a": 6.384, "b": 11.02, "c": 6.692, "beta": 107.97}, "sites": [["Tl", "2a", 0, 0, 0], ["Tl", "4g", 0, 0.3371, 0], ["Sr", "4h", 0, 0.1671, 0.5], ["Pa", "2d", 0, 0.5, 0.5], ["O", "4i", 0.2724, 0, 0.6986], ["O", "8j", 0.206, 0.3554, 0.676]], "relaxed_in": "r²SCAN", "starting_structure": "a calculated one from the Alexandria database"}, "ground_state": {"method": "r²SCAN", "program": "dft", "energy_above_hull_meV_per_atom": 58, "magnetic_order": "none"}, "notes_on_the_results": {"notes": ["Where the asymmetry is near 1, Vzz's sign and axis say little."]}, "run_times": {"this_property": ["r²SCAN single point with electric field gradients (12 atoms, 192 k-points, 800 eV cutoff): 1.7 min on 4 vCPUs (Intel Xeon)."]}}